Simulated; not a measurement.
{"formula": "Cr2Co3Ir3", "space_group": "P-6m2", "property": "Bader charges", "method": {"name": "r²SCAN, with Bader's analysis of the density", "program": "our DFT code", "known_error": "In our tests on over 100 crystals, our DFT code's and VASP's mean charges of an element differed by 0.01 e in the median, and by about 0.3 e at most, in perchlorates, where our DFT code's match a calculation with all the electrons."}, "notes": ["A Bader charge is not an oxidation state: in a salt it's usually smaller, and in an alloy it also counts how the atoms share the space.", "Our own script averages the atoms' charges, and gives any maximum of the density on a bond between two like atoms of a non-metal or metalloid to those atoms.", "Electrons between the atoms, as in an electride, count as an atom's unless the density has a maximum there.", "The values leave out spin–orbit coupling.", "The remaining notes are on the crystal's structure and ground state.", "r²SCAN puts the magnetic metals Cr, Fe and Co too low in energy beside many of their compounds, so one that has been made can seem unstable, most of all where that element is among its competing phases.", "r²SCAN can give a metal moments that are too large, or that the real one lacks, and can choose the wrong order."], "values": {"mean_charges_e": {"Cr": 0.95, "Co": 0.12, "Ir": -0.76}, "mean_basin_volumes_Å3": {"Cr": 9.6, "Co": 11.2, "Ir": 16.6}}, "structure": {"cell": {"a": 5.327, "c": 4.167}, "sites": [["Cr", "1a", 0, 0, 0], ["Cr", "1d", "1/3", "2/3", 0.5], ["Co", "3j", 0.5008, 0.4992, 0], ["Ir", "3k", 0.8315, 0.1685, 0.5]], "relaxed_in": "r²SCAN", "starting_structure": "a calculated one from the Open Quantum Materials Database"}, "ground_state": {"method": "r²SCAN", "program": "our DFT code", "energy_above_hull_meV_per_atom": 73, "magnetic_order": "ferrimagnetic"}, "run_times": {"this_property": ["Our DFT code, r²SCAN single point with Bader charges (8 atoms, 1,200 k-points, spin-polarised): 3.2 min on 4 vCPUs (Intel Xeon)."]}}